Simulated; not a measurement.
{"title": "The resistivity that dilute Re adds to Rh", "method": "Plane-wave PAW DFT in our DFT code, at 570 eV with a Fermi–Dirac smearing of 0.1 eV. In a small cell of 64 sites, r²SCAN relaxed each defect from one or more shaken starts with no symmetry, and the lowest end was searched for lower electronic and magnetic states in each functional but LAK, which is run without spin, and only where r²SCAN finds no moment. A moment that gains under 0.01 eV is dropped. That form, and up to two within 0.2 eV of it, were then relaxed with their symmetry held in a large cell of 216 sites at the crystal's own lattice, which chose between them. The resistivity is that of a lone defect in the infinite metal, to all orders in the large cell's self-consistent potential (on 4×4×4 k-points), and is averaged over its equivalent sites and orientations. One at.% is one defect for each 100 of the crystal's atoms. PBEsol, RPBE and LAK take the same structure, scaled to their own volume of the crystal. It's the cold, dilute limit, with no phonons, clusters or Kondo effect, and with no spin–orbit coupling unless that is named.", "our tests": "In our r²SCAN tests on about ten symmetric defects in six good metals, a denser mesh or a smearing of 0.04 eV changed the resistivity by at most 2%, and a cell of half the size by at most 4% (or 5% for one very weak scatterer). On 28 impurities' places, about twice as many fresh starts of the same kinds found nothing lower by more than about 0.01 eV, but other kinds of start often did. The functionals' spread is no bound on the error. Where H, B, C, N, O, F, P, S, Cl or Ar stands for a host atom, it was also searched from farther off that site. That found a lower form or pair at about one site in five, as their records say. Other guests had that search only in a few roomy hosts. About 600 of the searched sites also had a wider search in VASP, which led to a still lower form or pair at about 4% of them, so some of the rest probably have one too.", "lab check": "This method passed its lab check on elemental metals. The main method differed from the measured residual resistivities of 67 solutes and vacancies, in 12 elemental metals, by 30% on average, where our limit for passing is 35%. The 6 vacancies were off by a factor of 1.6 on average (5 too high), and the 12 solutes in cobalt by a factor of 1.6 on average (11 too low). The worst was a magnetic solute, too low by a factor of 4.9 in r²SCAN, but within a quarter in three other functionals. The main method differed from 6 less certain values, among them Ru's only two, by a factor of 2.3 on average. We found no measurement for Rh, Ir or a compound.", "host": {"formula": "Rh", "structure": "fcc", "space group": "Fm-3m (225)", "a, b and c in r²SCAN, Å": [3.802, 3.802, 3.802]}, "defects": [{"defect": "Re on the Rh site", "the added resistivity in the dilute limit, in µΩ·cm per at.%, as a mean over directions": {"r²SCAN": 1.74, "PBEsol": 1.63, "RPBE": 1.71, "LAK": 1.99}, "the methods' range, as % of their mean": 20, "that resistivity from the small cell, in r²SCAN": {"relaxed": 1.68, "with the host's atoms left on their sites": 1.55, "relaxed, with spin–orbit coupling": 1.85}, "the relaxed defect, in r²SCAN": {"nearest atoms' distances from it, Å (and those of their sites in the perfect crystal)": ["12 Rh at 2.66 (2.69)"], "largest move of a host atom, Å": 0.02, "swelling of the crystal at a fixed number of sites, Å³, from the stress": 0.7, "Bader charge, e": 0.66}, "search": {"starts": 1}}], "series": ["The resistivity of Re in place of an atom in conductors for wiring", "The resistivity of foreign atoms on the Rh site of Rh"], "structures, in r²SCAN": {"crystal": {"primitive vectors, Å": [[0.0, 1.9011, 1.9011], [1.9011, 0.0, 1.9011], [1.9011, 1.9011, 0.0]], "atoms, Å": ["Rh 0 0 0"], "supercell, in primitive vectors": [[6, 0, 0], [0, 6, 0], [0, 0, 6]]}, "Re on the Rh site": {"place in the crystal, Å": [0.0, 0.0, 0.0], "nearest atoms, from there": ["Re 0 0 0", "Rh 1.884 1.884 0", "Rh -1.884 -1.884 0", "Rh 1.884 0 1.884", "Rh 0 -1.884 1.884", "Rh -1.884 0 -1.884", "Rh 0 1.884 -1.884", "Rh 0 1.884 1.884", "Rh -1.884 0 1.884", "Rh -1.884 1.884 0", "Rh 0 -1.884 -1.884", "Rh 1.884 0 -1.884", "Rh 1.884 -1.884 0", "Rh 0 0 3.811", "Rh 0 3.811 0", "Rh -3.811 0 0", "Rh 3.811 0 0", "Rh 0 -3.811 0", "Rh 0 0 -3.811"]}}, "run_times": ["r²SCAN relaxation of the perfect crystal in our DFT code (1 atoms): 4 s on 8 vCPUs (AMD EPYC).", "r²SCAN relaxations from several starts, without symmetry, in our DFT code (64 atoms): 1,451 s on 16 vCPUs (AMD EPYC).", "r²SCAN search for lower electronic states in our DFT code (64 atoms): 1,284 s on 16 vCPUs (Intel Xeon 6975P-C).", "PBEsol stresses of the perfect crystal, for its volume, in our DFT code (1 atoms): 6 s on 8 vCPUs (AMD EPYC).", "PBEsol search for lower electronic states in our DFT code (64 atoms): 119 s on 16 vCPUs (AMD EPYC).", "RPBE stresses of the perfect crystal, for its volume, in our DFT code (1 atoms): 6 s on 8 vCPUs (AMD EPYC).", "RPBE search for lower electronic states in our DFT code (64 atoms): 683 s on 16 vCPUs (Intel Xeon).", "r²SCAN relaxation in our DFT code (216 atoms): 170 s on 16 vCPUs (Intel Xeon 6975P-C).", "r²SCAN residual resistivity in our DFT code, 3 runs (64 to 216 atoms): 57 to 351 s each on 16 vCPUs (AMD EPYC, Intel Xeon 6975P-C).", "PBEsol residual resistivity in our DFT code (216 atoms): 635 s on 16 vCPUs (AMD EPYC 9755).", "RPBE residual resistivity in our DFT code (216 atoms): 1,004 s on 16 vCPUs (AMD EPYC 9755).", "LAK stresses of the perfect crystal, for its volume, in our DFT code (1 atoms): 7 s on 8 vCPUs (AMD EPYC).", "LAK residual resistivity in our DFT code (216 atoms): 694 s on 16 vCPUs (Intel Xeon 6975P-C).", "r²SCAN+SOC residual resistivity in our DFT code (64 atoms): 309 s on 16 vCPUs (AMD EPYC).", "r²SCAN single point on the perfect supercell in our DFT code, 2 runs (64 to 216 atoms): 8 to 53 s each on 16 vCPUs (AMD EPYC).", "PBEsol single point on the perfect supercell in our DFT code (216 atoms): 42 s on 16 vCPUs (AMD EPYC).", "RPBE single point on the perfect supercell in our DFT code (216 atoms): 40 s on 16 vCPUs (AMD EPYC).", "r²SCAN stresses of the perfect crystal, for its volume, in our DFT code (1 atoms): 9 s on 8 vCPUs (AMD EPYC)."]}